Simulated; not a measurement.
{"material": "amorphous SiO₂/largely crystalline HfO₂ with an oxide layer of 50% Ge and 50% Rb, at 3.6×10¹⁴ cations/cm²", "family": "thinner and thicker dipole layers between amorphous silica and largely crystalline hafnia", "design": {"dopant": "Rb", "codopant": "Ge", "share": 50, "cations": 4}, "added_cations_1e14_per_cm2": {"Ge": 1.81, "Rb": 1.81}, "method": "Learned potentials made this structure. NEP89 quenched the two films, and PET-MAD relaxed them, and then, with every mass set to 25 u, melted the middle of the stack at 5000 K, held it at 3200 K for 4.5 ps, cooled it to 1400 K in 9 ps and then to 100 K, and relaxed it. r²SCAN at 500 eV (PAW, Γ point, dipole correction) then relaxed it for up to 12 steps, towards 0.12 eV/Å. Atoms tagged 0 stayed where the potentials put them, and those tagged 2 moved as one body. The undoped stacks' and crystalline oxides' values were calculated beforehand in the DFT code, with the same PAW files. A threshold shift is the vacuum step of a blank, which is the same stack with a layer of HfO₂, less this stack's. The blank's layer has as many cations as this one. What HSE06 adds to the blank is taken from a blank with eight. No cell was tested for whether bonds still join the silica to the hafnia.", "check_against_measurements": "At this dose the method failed its check. With La, Al and Y, mean shifts from the blank were 0.165 V off, where predicting no shift gives 0.166, though the three came out in the measured order. From the stack with no layer, which wasn't the check's zero, they were 0.05 V off. The measured values were interpolated or scaled from other doses, and the other elements and quantities are unchecked at this one. No measured shift was compared for Ge. No measured shift was compared for Rb.", "limits": "There is no silicon channel, gate metal or fixed charge, and the layer was put at the interface by hand. The potentials have no explicit long-range electrostatics. PET-MAD's energies favour large dipoles more than r²SCAN's do, so it probably exaggerates differences between layers. The slab's free faces can set its gap. The melt's height is fixed by an assumed volume for each oxide, which the added thickness mostly repeats.", "note": "This is one small glass. Its step scatters from glass to glass by 0.6 to 1.2 V, depending on the layer, so only the mean of many is a prediction. A state's shares are as the DFT code divides it among the atoms, and another division would give other shares.", "zero_of_the_shifts": "The blank only adds HfO₂ to HfO₂, which should shift nothing, yet its vacuum step lies 0.21 ± 0.05 V from that of the stack with no layer, for an unknown cause. So the zero of these shifts is unsure by about that much, and those from the blank were mostly more negative than the measured ones.", "threshold_shift_of_all_cells_V": {"mean": -0.811, "standard_error": 0.086, "cells": 125, "mean_from_the_stack_with_no_layer": -0.596}, "r2SCAN": {"vacuum_step_hafnia_less_silica_eV": -1.189, "slab_gap_eV": 4.398, "highest_filled_state_shares": {"Si": 0.01, "O": 0.93, "Hf": 0.06, "Ge": 0.0, "Rb": 0.0}, "lowest_empty_state_shares": {"Si": 0.17, "O": 0.59, "Hf": 0.02, "Ge": 0.21, "Rb": 0.01}, "threshold_shift_V": 0.009, "largest_force_left_eV_per_angstrom": 0.092, "dopants": {"Ge": {"effective_coordination_number": 3.97, "oxygen_bond_angstrom": 1.754, "share_of_its_oxygens_on_Si": 0.75, "share_of_its_oxygens_on_Hf": 0.25}, "Rb": {"effective_coordination_number": 6.2, "oxygen_bond_angstrom": 2.95, "share_of_its_oxygens_on_Si": 0.5, "share_of_its_oxygens_on_Hf": 0.67}}, "Si_O_Si_bridges": 43, "oxygens_on_one_Si": 10, "O_O_bonds": 0}, "structure_from_the_learned_potentials": {"cell_angstrom": [10.5, 10.5, 28.0], "elements": "Si O O O O O O O O O Si Si O Si O O O O O Si O O Si Si Si O O Si O O O O O Si Si Si Si O O O Si O Si O O Si O Si O O O O O O O Si Si O O Si O Si Si O O Si O O O O O Si Hf Hf O Hf Hf O O O Hf O Hf O O O O O O O O O O O Hf Hf O O O O O O O O O O O Hf O O O Hf O Hf Hf O Hf O O Hf O Hf Hf O O Hf O O Hf O O Hf Hf O Hf O O O Hf O Hf O O Hf O O O Ge Ge Rb O O Rb", "tags": "010010000000111110100001100110100011110101010110101010110010011000011110111212122212222222211122112221121221121212111212122211122111212111121221111111111", "positions_angstrom": [[1.001, 0.464, 6.299], [0.974, 8.987, 9.967], [0.733, 9.462, 5.673], [10.414, 1.648, 5.958], [5.228, 10.304, 12.932], [9.079, 9.995, 8.637], [3.467, 5.588, 7.512], [7.79, 6.24, 5.311], [2.524, 7.428, 5.686], [0.857, 7.606, 7.624], [3.625, 1.691, 6.763], [9.263, 5.832, 5.894], [9.347, 2.219, 12.441], [4.615, 9.34, 11.827], [6.738, 3.37, 12.119], [9.222, 4.377, 11.371], [7.909, 6.696, 11.301], [1.061, 4.887, 7.861], [8.841, 10.322, 12.751], [0.24, 6.236, 8.254], [2.949, 3.075, 7.25], [9.174, 3.035, 7.991], [0.988, 7.881, 6.022], [8.846, 5.658, 10.484], [2.854, 5.046, 11.105], [4.939, 6.402, 5.363], [7.831, 2.153, 5.933], [9.926, 0.772, 11.962], [10.229, 6.286, 9.827], [4.55, 7.909, 7.443], [5.022, 2.018, 10.394], [6.599, 3.22, 7.991], [0.977, 0.293, 7.905], [2.572, 4.368, 8.124], [8.274, 3.103, 11.631], [0.134, 10.206, 9.198], [0.722, 6.006, 13.226], [7.42, 9.06, 10.484], [10.41, 6.859, 5.302], [4.266, 4.367, 11.627], [3.802, 6.824, 6.478], [7.987, 2.367, 10.203], [9.294, 2.764, 6.367], [7.865, 4.932, 9.414], [5.089, 1.95, 6.095], [6.69, 7.678, 10.934], [2.629, 4.164, 9.739], [7.906, 3.385, 8.968], [10.386, 0.772, 10.42], [3.947, 0.714, 7.996], [5.571, 8.014, 12.042], [9.305, 6.053, 7.518], [9.694, 8.64, 14.425], [6.349, 5.993, 7.473], [0.875, 6.074, 14.858], [5.166, 2.978, 11.768], [7.565, 9.588, 8.967], [6.233, 4.165, 5.536], [0.928, 7.456, 12.477], [6.339, 5.727, 5.867], [6.504, 0.295, 8.741], [5.01, 0.698, 9.331], [9.962, 10.134, 13.993], [2.498, 0.951, 5.851], [7.126, 8.416, 7.948], [6.422, 2.822, 6.404], [9.533, 4.225, 5.642], [9.62, 5.808, 13.23], [5.765, 7.084, 9.744], [2.771, 6.608, 10.579], [4.615, 9.951, 10.308], [5.906, 7.376, 8.178], [1.729, 3.007, 18.461], [8.799, 3.27, 18.53], [5.352, 9.28, 16.904], [8.826, 7.045, 22.27], [3.553, 10.424, 17.06], [1.822, 8.299, 20.685], [1.772, 4.971, 12.384], [1.825, 0.324, 20.88], [3.574, 9.711, 21.169], [5.324, 8.299, 20.687], [6.807, 5.546, 17.072], [0.078, 5.895, 22.693], [3.574, 3.088, 22.64], [8.825, 5.572, 20.884], [0.075, 8.335, 22.642], [5.323, 3.048, 20.684], [7.071, 3.087, 22.64], [7.074, 8.337, 22.645], [3.576, 0.648, 22.694], [1.424, 3.986, 16.831], [4.941, 1.158, 17.881], [7.261, 6.406, 15.34], [3.575, 4.46, 21.169], [0.075, 9.71, 21.172], [0.023, 6.987, 18.991], [5.686, 3.938, 16.768], [0.075, 3.086, 22.638], [7.074, 0.648, 22.698], [1.825, 3.05, 20.684], [7.021, 9.532, 19.017], [0.65, 0.254, 12.944], [3.575, 5.897, 22.696], [3.583, 9.148, 18.923], [8.824, 8.299, 20.687], [5.327, 0.323, 20.88], [0.166, 0.216, 17.203], [3.564, 3.78, 18.963], [5.324, 5.574, 20.881], [3.678, 0.594, 15.185], [7.074, 9.71, 21.174], [5.075, 6.514, 17.539], [1.826, 7.044, 22.267], [5.404, 3.028, 18.452], [0.137, 4.314, 19.058], [6.859, 0.235, 17.166], [8.824, 0.323, 20.884], [7.006, 4.306, 19.055], [5.325, 1.795, 22.268], [9.632, 7.212, 16.753], [8.824, 1.795, 22.269], [5.324, 7.045, 22.27], [7.073, 5.898, 22.694], [2.114, 1.242, 17.608], [9.113, 6.853, 14.857], [10.248, 1.896, 18.183], [0.075, 0.647, 22.694], [1.826, 1.796, 22.267], [8.738, 9.85, 17.159], [0.112, 9.568, 18.992], [1.708, 8.141, 18.598], [7.073, 4.46, 21.169], [8.848, 4.645, 17.081], [0.076, 4.46, 21.168], [2.123, 6.581, 17.557], [7.334, 7.03, 18.469], [10.217, 0.581, 15.284], [8.924, 8.215, 18.499], [1.827, 5.574, 20.877], [0.377, 5.643, 17.357], [3.571, 8.338, 22.639], [8.824, 3.049, 20.685], [5.494, 8.094, 18.559], [3.065, 8.962, 12.075], [4.628, 2.337, 13.177], [6.469, 0.895, 15.276], [1.883, 8.05, 11.167], [5.088, 0.956, 14.223], [3.684, 6.776, 15.191], [1.748, 9.336, 16.909], [7.372, 1.915, 18.108], [1.686, 2.637, 14.362]]}, "structure_after_r2SCAN": {"cell_angstrom": [10.5, 10.5, 28.0], "elements": "Si O O O O O O O O O Si Si O Si O O O O O Si O O Si Si Si O O Si O O O O O Si Si Si Si O O O Si O Si O O Si O Si O O O O O O O Si Si O O Si O Si Si O O Si O O O O O Si Hf Hf O Hf Hf O O O Hf O Hf O O O O O O O O O O O Hf Hf O O O O O O O O O O O Hf O O O Hf O Hf Hf O Hf O O Hf O Hf Hf O O Hf O O Hf O O Hf Hf O Hf O O O Hf O Hf O O Hf O O O Ge Ge Rb O O Rb", "tags": "010010000000111110100001100110100011110101010110101010110010011000011110111212122212222222211122112221121221121212111212122211122111212111121221111111111", "positions_angstrom": [[1.001, 0.464, 6.299], [0.969, 8.986, 9.983], [0.733, 9.462, 5.673], [10.414, 1.648, 5.958], [5.377, 10.424, 12.709], [9.079, 9.995, 8.637], [3.467, 5.588, 7.512], [7.79, 6.24, 5.311], [2.524, 7.428, 5.686], [0.857, 7.606, 7.624], [3.625, 1.691, 6.763], [9.263, 5.832, 5.894], [9.405, 2.195, 12.41], [4.658, 9.366, 11.766], [6.785, 3.346, 12.105], [9.262, 4.313, 11.292], [7.903, 6.662, 11.32], [1.061, 4.887, 7.861], [8.787, 10.325, 12.639], [0.24, 6.236, 8.254], [2.949, 3.075, 7.25], [9.174, 3.035, 7.991], [0.988, 7.881, 6.022], [8.86, 5.641, 10.494], [2.939, 5.082, 11.072], [4.939, 6.402, 5.363], [7.831, 2.153, 5.933], [9.922, 0.739, 11.888], [10.229, 6.292, 9.827], [4.55, 7.909, 7.443], [5.024, 2.008, 10.38], [6.599, 3.22, 7.991], [0.977, 0.293, 7.905], [2.572, 4.368, 8.124], [8.31, 3.059, 11.601], [0.137, 10.195, 9.186], [0.818, 5.976, 13.178], [7.435, 9.029, 10.471], [10.41, 6.859, 5.302], [4.359, 4.404, 11.565], [3.802, 6.824, 6.478], [7.981, 2.332, 10.178], [9.294, 2.764, 6.367], [7.865, 4.932, 9.415], [5.089, 1.95, 6.095], [6.696, 7.659, 10.935], [2.658, 4.185, 9.733], [7.906, 3.385, 8.968], [10.397, 0.809, 10.357], [3.947, 0.714, 7.996], [5.568, 8.018, 12.026], [9.305, 6.053, 7.518], [9.548, 8.538, 14.248], [6.349, 5.993, 7.473], [0.87, 5.939, 14.814], [5.209, 2.99, 11.731], [7.565, 9.588, 8.967], [6.233, 4.165, 5.536], [1.07, 7.461, 12.536], [6.339, 5.727, 5.867], [6.504, 0.295, 8.741], [5.013, 0.69, 9.315], [9.908, 10.018, 13.853], [2.498, 0.951, 5.851], [7.126, 8.416, 7.948], [6.422, 2.822, 6.404], [9.533, 4.225, 5.642], [9.731, 5.773, 13.049], [5.781, 7.06, 9.74], [2.825, 6.649, 10.576], [4.622, 9.901, 10.222], [5.906, 7.376, 8.178], [1.848, 2.896, 18.243], [8.93, 3.15, 18.318], [5.486, 9.171, 16.7], [8.95, 6.912, 22.054], [3.666, 10.279, 16.859], [1.947, 8.166, 20.47], [1.884, 4.961, 12.362], [1.95, 0.192, 20.664], [3.699, 9.579, 20.953], [5.449, 8.167, 20.472], [6.913, 5.406, 16.923], [0.202, 5.762, 22.477], [3.699, 2.956, 22.424], [8.95, 5.44, 20.668], [0.199, 8.202, 22.426], [5.448, 2.916, 20.468], [7.195, 2.954, 22.424], [7.199, 8.205, 22.429], [3.701, 0.516, 22.478], [1.581, 3.87, 16.6], [5.049, 1.021, 17.69], [7.268, 6.203, 15.14], [3.7, 4.327, 20.953], [0.199, 9.577, 20.956], [0.134, 6.874, 18.737], [5.759, 3.811, 16.581], [0.2, 2.954, 22.422], [7.198, 0.515, 22.483], [1.95, 2.917, 20.468], [7.136, 9.411, 18.815], [0.623, 0.086, 12.804], [3.7, 5.765, 22.48], [3.701, 9.016, 18.709], [8.948, 8.167, 20.472], [5.451, 0.191, 20.664], [0.29, 0.099, 17.024], [3.687, 3.659, 18.748], [5.448, 5.441, 20.665], [3.778, 0.495, 15.004], [7.199, 9.577, 20.958], [5.18, 6.375, 17.376], [1.951, 6.912, 22.052], [5.524, 2.878, 18.267], [0.261, 4.203, 18.827], [6.977, 0.123, 16.979], [8.948, 0.19, 20.669], [7.13, 4.187, 18.84], [5.45, 1.662, 22.052], [9.638, 7.088, 16.555], [8.949, 1.663, 22.053], [5.449, 6.912, 22.054], [7.198, 5.766, 22.478], [2.235, 1.12, 17.407], [9.086, 6.717, 14.686], [10.378, 1.791, 17.975], [0.2, 0.515, 22.478], [1.95, 1.664, 22.051], [8.849, 9.742, 16.978], [0.225, 9.447, 18.786], [1.824, 8.011, 18.379], [7.198, 4.328, 20.953], [8.96, 4.5, 16.85], [0.2, 4.328, 20.952], [2.238, 6.453, 17.34], [7.433, 6.911, 18.287], [10.252, 0.456, 15.125], [9.021, 8.103, 18.291], [1.952, 5.442, 20.661], [0.481, 5.541, 17.092], [3.695, 8.206, 22.423], [8.948, 2.916, 20.469], [5.605, 7.98, 18.347], [3.1, 9.062, 12.053], [4.657, 2.392, 13.156], [6.578, 0.868, 15.123], [1.938, 8.094, 11.185], [5.187, 0.952, 14.094], [3.785, 5.477, 15.233], [1.846, 9.219, 16.711], [7.485, 1.8, 17.925], [1.707, 2.431, 14.149]]}, "run_times": ["melt and quench of 2 cells with the learned potential PET-MAD, 64 runs (153 atoms): 1,929 to 5,661 s each on 4 vCPUs (AMD EPYC, Intel Xeon).", "r²SCAN relaxation, 128 runs (153 atoms): 96 to 841 s each on 16 vCPUs (AMD EPYC, Intel Xeon).", "HSE06 single point, 4 runs (153 atoms): 446 to 728 s each on 16 vCPUs (AMD EPYC, Intel Xeon)."]}